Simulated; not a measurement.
{"formula": "Ca4AgN", "space_group": "Cmcm", "property": "one free layer's structure and bands, and the energy to peel it off the crystal", "method": {"name": "r²SCAN+rVV10", "program": "dft", "known_error": "In our tests its exfoliation energies lay within the wide scatter of measurements for three crystals and 35% under the one measurement for a fourth, and of gapless layers only graphene has been compared, whose work function it put 0.3 eV too low."}, "notes": ["The layer's values leave out spin–orbit coupling.", "The layer was relaxed with about 14 Å of vacuum between its images, keeping its symmetry, and wasn't tested for distortions or unstable vibrations. Its cell is converged to about 0.3% by its stress, with any steps made between relaxations in fixed cells.", "The space group and the ground state are the bulk crystal's, as are the sizes of the errors in the later notes, though their warnings about the method hold for the layer too."], "caution": "Some of these results are doubtful; see the notes after them.", "structure": {"free_layer": {"layer_group_in_its_standard_setting": "pmma", "cell": {"a": 4.678, "b": 7.034, "gamma": 90.0}, "columns": ["element", "x", "y", "height_Å"], "atoms": [["Ca", 0.0, 0.5034, -3.333], ["Ca", 0.0, 0.9966, -3.333], ["Ca", 0.5, 0.75, -1.544], ["Ca", 0.0, 0.0, 0.0], ["Ca", 0.0, 0.5, 0.0], ["Ca", 0.5, 0.25, 1.544], ["Ca", 0.0, 0.0034, 3.333], ["Ca", 0.0, 0.4966, 3.333], ["Ag", 0.5, 0.25, -1.778], ["Ag", 0.5, 0.75, 1.778], ["N", 0.0, 0.75, -1.827], ["N", 0.0, 0.25, 1.827]], "relaxed_in": "r²SCAN+rVV10"}, "bulk_crystal": {"cell": {"a": 4.83, "b": 18.996, "c": 6.881}, "sites": [["Ca", "4a", 0, 0, 0], ["Ca", "4c", 0, 0.4153, 0.25], ["Ca", "8f", 0, 0.1759, 0.5034], ["Ag", "4c", 0, 0.5963, 0.25], ["N", "4c", 0, 0.9079, 0.25]], "relaxed_in": "r²SCAN+rVV10", "starting_structure": "a calculated one from the Alexandria database"}}, "values": {"exfoliation_energy_meV_per_Å2": 57.6, "exfoliation_energy_meV_per_atom": 159, "exfoliation_energy_from_a_better_stacking_meV_per_Å2": 66.4, "layer_band_gap_eV": 0.0, "layer_states_at_fermi_level_per_eV_per_atom": 0.44, "layer_work_function_eV": 3.05, "layer_magnetic_order": "none", "layer_thickness_between_outermost_nuclei_Å": 6.67, "layer_strain_when_freed_percent": {"least": -3.1, "greatest": 2.2}, "layer_spacing_in_the_crystal_Å": 9.5, "shortest_contact_between_layers_Å": 3.71}, "ground_state": {"method": "r²SCAN+rVV10", "program": "dft", "energy_above_hull_meV_per_atom": 67, "magnetic_order": "none"}, "notes_on_the_results": {"notes": ["Those differ slightly, which adds to the error of any difference between the runs, and can by itself fail a check.", "By an estimate from runs of rigid layers, the crystal would gain 8.8 meV/Å² by sliding its layers to another stacking.", "The shortest contact between the crystal's layers is Ca–Ca, which may be partly a chemical bond, unlike those in the van der Waals crystals of our tests."]}, "run_times": {"this_property": ["r²SCAN+rVV10 single point, 30 runs (12 atoms): from 15 s (672 k-points) to 77 s (96 k-points, spin-polarised, cell with vacuum) on 16 vCPUs, summing to 14 min.", "r²SCAN+rVV10 single point, 2 runs (12 atoms, 96 k-points, cell with vacuum): 20 to 32 s each on 16 vCPUs.", "r²SCAN+rVV10 relaxation in a fixed cell, 5 runs (12 atoms, 96 k-points, cell with vacuum): from 47 s (3 steps) to 2.0 min (7 steps) on 16 vCPUs, summing to 6.7 min.", "r²SCAN+rVV10 single point with band energies (12 atoms, 96 k-points, bands at 93 k-points, cell with vacuum): 50 s on 16 vCPUs (Intel Xeon).", "Together these used 6.1 vCPU-hours."]}}